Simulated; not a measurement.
{"material": "amorphous SiO₂/largely crystalline HfO₂ with an oxide layer of Th", "family": "dipole layers between amorphous silica and largely crystalline hafnia", "design": {"dopant": "Th", "codopant": null, "share": 50}, "added_cations_1e14_per_cm2": {"Th": 7.26}, "method": "Learned potentials made this structure. NEP89 quenched the two films, and PET-MAD relaxed them, and then, with every mass set to 25 u, melted the middle of the stack at 5000 K, held it at 3200 K for 4.5 ps, cooled it to 1400 K in 9 ps and then to 100 K, and relaxed it. r²SCAN at 500 eV (PAW, Γ point, dipole correction) then relaxed it for up to 12 steps, towards 0.12 eV/Å. Atoms tagged 0 stayed where the potentials put them, and those tagged 2 moved as one body. The undoped stacks' and crystalline oxides' values were calculated beforehand in the DFT code, with the same PAW files. A threshold shift is the vacuum step of a blank, which is the same stack with a layer of HfO₂, less this stack's.", "check_against_measurements": "This method missed its check: for six elements, differences between mean shifts were 0.32 V off, where 0.25 was allowed and predicting no change gives 0.44. That supports a large change's direction, and not its size. The other quantities are unchecked. No measured shift was compared for Th.", "limits": "There is no silicon channel, gate metal or fixed charge, and the layer was put at the interface by hand. The potentials have no explicit long-range electrostatics. PET-MAD's energies favour large dipoles more than r²SCAN's do, so it probably exaggerates differences between layers. The slab's free faces can set its gap. The melt's height is fixed by an assumed volume for each oxide, which the added thickness mostly repeats.", "note": "This is one small glass. Its step scatters from glass to glass by 0.6 to 1.2 V, depending on the layer, so only the mean of many is a prediction. A state's shares are as the DFT code divides it among the atoms, and another division would give other shares.", "zero_of_the_shifts": "The blank only adds HfO₂ to HfO₂, which should shift nothing, yet its vacuum step lies 0.26 ± 0.05 V from that of the stack with no layer, for an unknown cause. So the zero of these shifts is unsure by about that much, and those from the blank were mostly more negative than the measured ones.", "threshold_shift_of_all_cells_V": {"mean": -0.469, "standard_error": 0.066, "cells": 127, "mean_from_the_stack_with_no_layer": -0.197}, "r2SCAN": {"vacuum_step_hafnia_less_silica_eV": -1.916, "slab_gap_eV": 3.539, "highest_filled_state_shares": {"O": 0.93, "Si": 0.02, "Hf": 0.01, "Th": 0.04}, "lowest_empty_state_shares": {"O": 0.41, "Si": 0.0, "Hf": 0.35, "Th": 0.24}, "threshold_shift_V": 0.89, "largest_force_left_eV_per_angstrom": 0.068, "dopants": {"Th": {"effective_coordination_number": 5.31, "oxygen_bond_angstrom": 2.314, "share_of_its_oxygens_on_Si": 0.44, "share_of_its_oxygens_on_Hf": 0.53}}, "Si_O_Si_bridges": 41, "oxygens_on_one_Si": 14, "O_O_bonds": 0}, "structure_from_the_learned_potentials": {"cell_angstrom": [10.5, 10.5, 30.0], "elements": "O Si O Si O O O O O O Si O Si O O O O Si O Si O O O Si O O Si O O O O Si Si Si O O Si O Si O O O O O O O Si Si Si O Si O Si Si O Si O O O O Si O Si Si O O O O O O Si O O Hf O O O O O O O Hf O O Hf O O Hf Hf Hf Hf O O O O O Hf O O O O O Hf O Hf Hf Hf O Hf O Hf Hf O O O Hf O Hf Hf O O O O Hf O O O O O O Hf O O Hf O O Hf O O Hf Hf O O O O Th O O O Th Th O O O Th O O Th Th O O Th O Th O O O O", "tags": "100011000101101101011011100110011111000111001110001001111000010000000100112112122211122211122211212112212121122112112112212212222112221121122211111111111111111111111111", "positions_angstrom": [[1.771, 2.83, 10.543], [8.499, 0.38, 6.564], [6.005, 5.307, 8.156], [9.253, 5.872, 7.099], [2.858, 5.797, 14.468], [6.967, 3.697, 9.983], [2.183, 1.842, 8.345], [8.112, 10.235, 8.007], [0.698, 2.908, 6.425], [6.234, 9.076, 9.523], [9.8, 2.844, 7.272], [9.721, 5.717, 10.68], [1.02, 1.753, 9.509], [5.594, 0.103, 7.538], [4.345, 3.776, 9.922], [9.348, 10.456, 12.141], [1.512, 9.627, 8.014], [6.346, 7.864, 10.588], [10.091, 1.973, 8.608], [9.087, 7.016, 9.967], [3.074, 7.214, 12.479], [7.318, 10.379, 5.552], [4.48, 3.438, 14.216], [3.739, 5.761, 13.08], [6.979, 1.042, 9.956], [7.854, 5.862, 6.267], [1.434, 7.113, 6.25], [0.686, 0.376, 10.32], [2.595, 8.246, 9.982], [1.994, 0.681, 5.984], [9.397, 4.352, 7.638], [10.461, 9.7, 11.223], [9.114, 0.294, 13.749], [3.259, 3.338, 11.079], [7.501, 6.833, 10.265], [4.096, 9.558, 11.632], [5.011, 2.874, 6.349], [5.503, 6.865, 6.049], [4.252, 7.87, 6.057], [6.912, 2.409, 15.824], [0.975, 8.995, 12.264], [7.654, 10.096, 14.026], [9.069, 6.907, 8.363], [4.816, 9.271, 5.341], [9.721, 8.468, 10.386], [1.63, 4.031, 16.593], [7.514, 2.424, 10.819], [2.5, 8.381, 8.405], [2.096, 2.129, 6.74], [8.59, 2.023, 6.542], [3.625, 8.095, 11.212], [5.71, 4.23, 5.768], [5.738, 3.947, 9.033], [9.332, 4.571, 11.802], [9.006, 3.051, 11.135], [3.688, 2.127, 13.746], [4.882, 7.201, 10.647], [1.685, 7.072, 7.87], [0.053, 6.23, 6.131], [9.991, 10.393, 6.258], [1.025, 9.971, 6.484], [5.339, 5.864, 13.248], [6.66, 10.376, 8.72], [6.28, 5.552, 6.556], [3.852, 8.416, 7.524], [5.303, 1.534, 5.467], [3.381, 3.003, 6.315], [5.571, 2.79, 7.894], [1.128, 8.597, 5.655], [6.767, 2.207, 12.246], [5.718, 0.02, 5.915], [2.946, 6.941, 5.564], [9.622, 4.606, 16.031], [6.094, 6.452, 17.192], [6.297, 9.242, 22.839], [1.321, 6.863, 16.306], [8.485, 3.141, 18.306], [6.294, 3.996, 22.84], [2.933, 5.297, 18.723], [8.047, 3.67, 24.651], [8.046, 8.921, 24.652], [4.544, 5.11, 23.134], [10.245, 10.071, 14.722], [0.615, 2.219, 19.01], [2.669, 9.208, 20.411], [9.795, 9.244, 22.836], [1.053, 1.227, 24.599], [8.045, 10.359, 23.126], [2.875, 5.551, 16.521], [10.295, 3.635, 17.78], [8.039, 8.733, 18.17], [9.798, 1.269, 22.645], [4.547, 1.227, 24.598], [2.793, 3.997, 22.841], [6.703, 8.377, 16.366], [4.518, 0.817, 14.29], [4.547, 10.358, 23.127], [4.376, 10.355, 20.949], [1.044, 3.668, 24.659], [8.514, 0.189, 17.788], [0.15, 4.458, 12.707], [6.296, 6.52, 22.649], [2.795, 7.774, 24.23], [5.827, 2.449, 18.95], [2.795, 2.521, 24.226], [4.641, 4.104, 18.952], [9.796, 2.523, 24.227], [9.953, 8.56, 17.308], [9.832, 6.525, 16.614], [1.041, 8.921, 24.653], [1.046, 5.108, 23.133], [9.795, 6.554, 20.348], [1.322, 7.638, 20.314], [2.798, 1.274, 22.639], [1.273, 0.066, 21.019], [7.285, 1.793, 17.596], [4.541, 3.668, 24.654], [6.123, 6.671, 20.511], [2.677, 6.141, 20.485], [9.799, 3.993, 22.84], [8.039, 1.231, 24.596], [1.061, 4.939, 21.035], [1.052, 6.48, 24.603], [1.044, 10.36, 23.126], [6.324, 8.01, 19.073], [2.8, 6.524, 22.646], [2.794, 9.248, 22.844], [9.795, 6.519, 22.649], [8.047, 6.479, 24.604], [8.958, 8.237, 19.904], [4.521, 0.864, 19.273], [6.294, 1.27, 22.64], [4.547, 8.917, 24.652], [6.297, 7.771, 24.231], [4.753, 4.665, 17.016], [5.268, 8.762, 14.142], [9.796, 7.776, 24.228], [4.543, 5.138, 20.931], [2.945, 10.182, 18.662], [6.294, 2.522, 24.224], [8.048, 5.109, 23.131], [4.546, 6.477, 24.608], [10.3, 5.576, 18.611], [4.045, 7.665, 20.484], [8.089, 5.028, 12.768], [5.799, 0.042, 12.577], [6.839, 5.773, 15.464], [2.17, 2.017, 14.188], [5.628, 0.23, 17.716], [1.438, 2.369, 20.88], [6.659, 3.844, 14.178], [8.117, 6.732, 17.63], [3.378, 2.518, 19.716], [9.181, 1.894, 13.937], [1.233, 8.047, 14.213], [6.808, 8.516, 11.992], [10.397, 1.978, 16.446], [4.545, 9.455, 16.079], [7.199, 7.566, 14.095], [4.251, 7.288, 16.795], [2.218, 9.483, 15.679], [0.411, 3.282, 14.525], [8.009, 5.772, 20.954], [0.426, 10.488, 16.934], [6.157, 5.404, 18.99], [3.825, 2.112, 12.059], [3.138, 4.633, 12.051], [9.558, 7.287, 14.717]]}, "structure_after_r2SCAN": {"cell_angstrom": [10.5, 10.5, 30.0], "elements": "O Si O Si O O O O O O Si O Si O O O O Si O Si O O O Si O O Si O O O O Si Si Si O O Si O Si O O O O O O O Si Si Si O Si O Si Si O Si O O O O Si O Si Si O O O O O O Si O O Hf O O O O O O O Hf O O Hf O O Hf Hf Hf Hf O O O O O Hf O O O O O Hf O Hf Hf Hf O Hf O Hf Hf O O O Hf O Hf Hf O O O O Hf O O O O O O Hf O O Hf O O Hf O O Hf Hf O O O O Th O O O Th Th O O O Th O O Th Th O O Th O Th O O O O", "tags": "100011000101101101011011100110011111000111001110001001111000010000000100112112122211122211122211212112212121122112112112212212222112221121122211111111111111111111111111", "positions_angstrom": [[1.753, 2.827, 10.528], [8.499, 0.38, 6.564], [6.005, 5.307, 8.156], [9.253, 5.872, 7.099], [2.779, 5.767, 14.428], [6.975, 3.691, 9.971], [2.183, 1.842, 8.345], [8.112, 10.235, 8.007], [0.698, 2.908, 6.425], [6.228, 9.062, 9.494], [9.8, 2.844, 7.272], [9.699, 5.704, 10.674], [1.014, 1.743, 9.502], [5.594, 0.103, 7.538], [4.347, 3.775, 9.921], [9.317, 10.424, 12.116], [1.512, 9.627, 8.014], [6.333, 7.86, 10.566], [10.091, 1.973, 8.608], [9.072, 7.005, 9.962], [3.048, 7.213, 12.46], [7.318, 10.379, 5.552], [4.356, 3.4, 14.252], [3.669, 5.748, 13.048], [6.973, 1.036, 9.951], [7.854, 5.862, 6.267], [1.434, 7.113, 6.25], [0.67, 0.365, 10.306], [2.578, 8.227, 9.978], [1.994, 0.681, 5.984], [9.397, 4.352, 7.638], [10.452, 9.688, 11.204], [9.09, 0.28, 13.718], [3.238, 3.335, 11.054], [7.485, 6.823, 10.257], [4.093, 9.554, 11.59], [5.011, 2.874, 6.349], [5.503, 6.865, 6.049], [4.252, 7.87, 6.057], [6.875, 2.432, 15.802], [0.972, 8.994, 12.238], [7.63, 10.086, 14.01], [9.069, 6.907, 8.363], [4.816, 9.271, 5.341], [9.703, 8.454, 10.384], [1.574, 3.973, 16.556], [7.512, 2.418, 10.807], [2.5, 8.381, 8.405], [2.096, 2.129, 6.74], [8.59, 2.023, 6.542], [3.617, 8.089, 11.197], [5.71, 4.23, 5.768], [5.738, 3.947, 9.033], [9.313, 4.555, 11.789], [9.006, 3.032, 11.122], [3.596, 2.092, 13.723], [4.872, 7.19, 10.635], [1.685, 7.072, 7.87], [0.053, 6.23, 6.131], [9.991, 10.393, 6.258], [1.025, 9.971, 6.484], [5.266, 5.809, 13.232], [6.66, 10.376, 8.72], [6.28, 5.552, 6.556], [3.852, 8.416, 7.524], [5.303, 1.534, 5.467], [3.381, 3.003, 6.315], [5.571, 2.79, 7.894], [1.128, 8.597, 5.655], [6.736, 2.215, 12.222], [5.718, 0.02, 5.915], [2.946, 6.941, 5.564], [9.541, 4.594, 16.006], [6.032, 6.41, 17.126], [6.176, 9.268, 22.793], [1.243, 6.803, 16.281], [8.399, 3.108, 18.314], [6.174, 4.021, 22.795], [2.852, 5.304, 18.668], [7.927, 3.695, 24.606], [7.926, 8.946, 24.606], [4.424, 5.135, 23.088], [10.214, 10.054, 14.691], [0.536, 2.141, 18.923], [2.567, 9.219, 20.365], [9.675, 9.269, 22.79], [0.933, 1.253, 24.553], [7.925, 10.384, 23.08], [2.806, 5.502, 16.473], [10.182, 3.596, 17.721], [7.947, 8.726, 18.134], [9.678, 1.294, 22.599], [4.427, 1.253, 24.552], [2.672, 4.022, 22.795], [6.629, 8.351, 16.36], [4.442, 0.79, 14.265], [4.426, 10.383, 23.081], [4.272, 10.385, 20.914], [0.923, 3.693, 24.613], [8.441, 0.182, 17.771], [0.128, 4.474, 12.701], [6.175, 6.545, 22.603], [2.675, 7.799, 24.185], [5.747, 2.45, 18.926], [2.675, 2.546, 24.18], [4.565, 4.104, 18.916], [9.676, 2.548, 24.181], [9.852, 8.552, 17.244], [9.76, 6.513, 16.602], [0.921, 8.946, 24.607], [0.925, 5.134, 23.088], [9.681, 6.532, 20.291], [1.233, 7.654, 20.243], [2.678, 1.299, 22.593], [1.16, 0.067, 20.979], [7.197, 1.776, 17.558], [4.421, 3.693, 24.609], [6.014, 6.697, 20.468], [2.575, 6.149, 20.414], [9.678, 4.018, 22.794], [7.918, 1.256, 24.55], [0.952, 4.97, 20.998], [0.931, 6.506, 24.557], [0.924, 10.385, 23.08], [6.25, 8.077, 19.103], [2.68, 6.549, 22.601], [2.674, 9.273, 22.798], [9.675, 6.545, 22.603], [7.927, 6.505, 24.558], [8.9, 8.233, 19.863], [4.436, 0.878, 19.228], [6.174, 1.296, 22.594], [4.426, 8.943, 24.606], [6.176, 7.797, 24.185], [4.688, 4.619, 16.984], [5.25, 8.758, 14.126], [9.676, 7.801, 24.182], [4.416, 5.141, 20.902], [2.853, 10.195, 18.624], [6.173, 2.548, 24.178], [7.927, 5.135, 23.086], [4.426, 6.502, 24.562], [10.212, 5.534, 18.577], [3.939, 7.678, 20.446], [8.049, 4.989, 12.74], [5.774, 0.045, 12.574], [6.798, 5.754, 15.416], [2.064, 1.943, 14.11], [5.542, 0.245, 17.672], [1.338, 2.369, 20.788], [6.552, 3.836, 14.119], [8.038, 6.714, 17.641], [3.278, 2.519, 19.651], [9.138, 1.879, 13.879], [1.161, 8.033, 14.196], [6.791, 8.524, 11.967], [10.267, 1.966, 16.391], [4.467, 9.419, 16.053], [7.177, 7.562, 14.068], [4.183, 7.241, 16.744], [2.17, 9.44, 15.681], [0.336, 3.258, 14.508], [7.899, 5.769, 20.927], [0.35, 10.485, 16.926], [6.045, 5.438, 18.959], [3.801, 2.115, 12.044], [3.079, 4.638, 12.007], [9.494, 7.267, 14.695]]}, "run_times": ["melt and quench of 2 cells with the learned potential PET-MAD, 64 runs (168 atoms): 2,776 to 5,001 s each on 4 vCPUs (AMD EPYC, Intel Xeon).", "r²SCAN relaxation, 127 runs (168 atoms): 162 to 802 s each on 16 vCPUs (AMD EPYC, Intel Xeon).", "HSE06 single point, 4 runs (168 atoms): 509 to 933 s each on 16 vCPUs (AMD EPYC, Intel Xeon)."]}